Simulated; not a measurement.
{"formula": "CaGaIO6", "space_group": "P-31c", "property": "relaxed structure and formation energy", "method": {"name": "r²SCAN", "program": "dft", "known_error": "On oxides and halides in our tests, it missed measured formation enthalpies by 0.07 eV per atom and volumes by 1% on average. Its competing phases and elements may have used any of our builds. Put on one zero, their energies agreed within 0.13 meV per atom in nine of ten, but about one magnetic run in fifty ended in another state."}, "notes": ["A learned potential took the relaxation's first steps, and DFT finished it. No distortion of lower symmetry was looked for, except any that an order of spins or orbitals brings, so the crystal may be unstable against one.", "The values with spin–orbit coupling rest on a further run, with no atom moved. All the others leave it out.", "The hull is built from a list of measured and predicted phases of these elements, in the same method. Most of those were relaxed by a learned potential and then loosely by DFT, which in a few left the potential's cell as it was.", "The formation energy is relative to fcc Ca, α-Ga, solid I₂ and O₂ molecules.", "Our list of phases has no other structure of this formula, so none was compared.", "The gap in r²SCAN is typically 20 to 30% too narrow, by our tests."], "structure": {"cell": {"a": 5.095, "c": 10.083}, "sites": [["Ca", "2b", 0, 0, 0], ["Ga", "2c", "1/3", "2/3", 0.25], ["I", "2d", "2/3", "1/3", 0.25], ["O", "12i", 0.0146, 0.3779, 0.6444]], "relaxed_in": "r²SCAN", "before_relaxation": {"source": "a calculated one from the Alexandria database", "space_group": "P-31c", "cell": {"a": 5.163, "c": 10.193}, "sites": [["Ca", "2b", 0, 0, 0], ["Ga", "2c", "1/3", "2/3", 0.25], ["I", "2d", "2/3", "1/3", 0.25], ["O", "12i", 0.0148, 0.3784, 0.6438]]}}, "values": {"formation_energy_eV_per_atom": -1.607, "energy_above_hull_meV_per_atom": 0, "cohesive_energy_eV_per_atom": 4.19, "band_gap_eV": 3.5, "gap_is_direct": false, "least_direct_gap_eV": 3.59, "density_g_per_cm3": 4.87, "volume_Å3_per_atom": 12.59, "magnetic_order": "none", "formation_energy_with_spin_orbit_eV_per_atom": -1.597, "band_gap_with_spin_orbit_eV": 3.51, "least_direct_gap_with_spin_orbit_eV": 3.59, "dimensions_of_bonding": 3, "is_polar": false, "nearest_neighbours_Å": {"I–O": 1.88, "Ga–O": 1.98, "Ca–O": 2.38}, "neighbours": {"Ca": "6 O at 2.38 Å [CaO₆ octahedron, angles 87 to 93°]", "Ga": "6 O at 1.98 Å [GaO₆ octahedron, angles 78 to 95°]", "I": "6 O at 1.88 Å [IO₆ octahedron, angles 83 to 95°]", "O": "1 I at 1.88 Å, 1 Ga at 1.98 Å (I–O–Ga 99°) and 1 Ca at 2.38 Å"}, "shortest_distances_of_other_pairs_Å": {"Ca–Ga": 3.87}, "lowest_mixture_of_other_formulas": [{"formula": "Ca(IO3)2", "space_group": "P2_1/c", "share_of_atoms": 0.375, "formation_energy_eV_per_atom": -1.118, "structure_is_from": "the Materials Project"}, {"formula": "Ga2O3", "space_group": "C2/m", "share_of_atoms": 0.278, "formation_energy_eV_per_atom": -2.087, "structure_is_from": "the Materials Project"}, {"formula": "Ca5I2O12", "space_group": "P2_1/c", "share_of_atoms": 0.264, "formation_energy_eV_per_atom": -2.1, "structure_is_by_analogy": true}, {"formula": "O2", "space_group": "C2/m", "share_of_atoms": 0.083, "formation_energy_eV_per_atom": -0.028, "structure_is_from": "the Materials Project"}], "energy_above_that_mixture_meV_per_atom": -51}, "notes_on_the_results": {"notes": ["Through its 6 O, Ca shares corners with 6 Ga and 6 I. Through its 6 O, Ga shares edges with 3 I, and corners with 6 Ca. Through its 6 O, I shares edges with 3 Ga, and corners with 6 Ca.", "The relaxed crystal is itself among the listed phases, one from Alexandria.", "No moments survive from a start with parallel spins.", "The band gap is indirect, from a point near k = (0.34, 0.31, 0.47) to Γ. The least direct gap lies at Γ. Here k is in the reciprocal axes of the conventional cell."]}, "run_times": {"relaxation_and_ground_state": ["The learned potential PET-MAD, first guess at the structure, which DFT may not use (18 atoms): 10 s on 4 vCPUs (AMD EPYC).", "r²SCAN single point, 3 runs (18 atoms): from 4 s (32 k-points) to 11 s (256 k-points) on 4 vCPUs (AMD EPYC), summing to 23 s.", "r²SCAN relaxation (18 atoms, 48 k-points, 5 steps): 9 s on 4 vCPUs (AMD EPYC).", "r²SCAN single point with band energies, 3 runs (18 atoms, 48 k-points): from 7 s (bands at 15 k-points) to 9 s (bands at 35 k-points) on 4 vCPUs (AMD EPYC), summing to 24 s.", "r²SCAN+SOC single point with band energies (18 atoms, 32 k-points, bands at 10 k-points): 10 s on 16 vCPUs (Intel Xeon).", "Together these used 7.1 vCPU-minutes."]}}